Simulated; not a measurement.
{"formula": "NbRuSi", "space_group": "Pnma", "property": "orbital make-up of the electronic states", "method": {"name": "r²SCAN, with Löwdin's projections of the states", "program": "our DFT code", "known_error": "In our tests on 61 crystals, our DFT code and VASP agreed within 0.05 eV on a centre and 1 point on a share nine times in ten, but another choice of orbitals often changes a share by 10 to 60% of itself, and typically moves a centre by 0.1 eV, or by 0.3 for an early metal's d and 0.7 for a metal's p."}, "notes": ["Our DFT code projects the states on free atoms' orbitals, made orthogonal by Löwdin's method, and our own script averages over energy, so counts and shares are approximate.", "A shell's centre is the mean energy of the middle 80% of its filled states, over all its element's atoms, and its marks are the means around their 10% and 90% points. Its count includes its share of the bonds, so a formally empty shell has one too.", "Energies are from the Fermi level, and states are counted down to −12 eV, or −17 for Nb 4d and Si 3p. A shell may have gaps between its marks, so its centre is a mean and needn't be a level. Weight in a distant band can pull a mark far out, and the centre too.", "Densities of states are of both spins, and are converged to about 5%, except beside narrow peaks and in dips. Those at the Fermi level are averaged over about 0.1 eV, so beside a steep edge they take in its tail.", "The rest of the states lies in shells that aren't named, such as most elements' outer s, or in no orbital, as between the atoms. Most metals' empty p shells aren't projected on, so their neighbours' counts and shares take in part of that weight."], "structure": {"cell": {"a": 6.345, "b": 3.843, "c": 7.255}, "sites": [["Nb", "4c", 0.0194, 0.25, 0.183], ["Ru", "4c", 0.1509, 0.25, 0.5635], ["Si", "4c", 0.2751, 0.25, 0.8791]], "relaxed_in": "r²SCAN", "starting_structure": "a calculated one from the Open Quantum Materials Database"}, "values": {"filled_shells": {"Nb 4d": {"electrons_per_atom": 4.2, "centre_eV": -2.59, "lower_mark_eV": -6.2, "upper_mark_eV": -0.5}, "Ru 4d": {"electrons_per_atom": 7.4, "centre_eV": -2.87, "lower_mark_eV": -5.4, "upper_mark_eV": -0.8}, "Si 3p": {"electrons_per_atom": 2.8, "centre_eV": -3.9, "lower_mark_eV": -5.8, "upper_mark_eV": -1.2}}, "states_at_the_fermi_level_per_eV_per_atom": 0.69, "mean_states_per_eV_per_atom_in_ranges_from_the_fermi_level": {"−1.5 to 0 eV": 0.8, "−0.3 to 0 eV": 0.61, "0 to 0.3 eV": 0.72, "0 to 1.5 eV": 0.61}, "shares_at_the_fermi_level_percent": {"Nb 4d": 48, "Ru 4d": 40, "Si 3p": 7, "the rest": 6}, "states_at_the_fermi_level_per_eV_per_atom_of_its_element": {"Nb 4d": 0.99, "Ru 4d": 0.82, "Si 3p": 0.14}}, "ground_state": {"method": "r²SCAN", "program": "our DFT code", "energy_above_hull_meV_per_atom": 0, "magnetic_order": "none"}, "notes_on_the_results": {"notes": ["Within 1.5 eV of the Fermi level the density of states, per eV and atom and averaged over about 0.1 eV, is highest (1.04) at −1.25 eV. Within 1.5 eV of the Fermi level it is lowest (0.25) at +0.60 eV."]}, "run_times": {"this_property": ["Our DFT code, r²SCAN single point with density of states (12 atoms, 270 k-points, 1,683-point k-mesh for the density of states): 26 s on 16 vCPUs (AMD EPYC)."]}}